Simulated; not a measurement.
{"formula": "BaLaIrO6", "space_group": "P312", "property": "magnetic ordering temperature, exchange couplings and magnons", "method": {"name": "r²SCAN linear response, with a classical Monte Carlo", "program": "The DFT code and UppASD 6.0.2"}, "notes": ["These values belong to the calculated collinear order, which may well not be the real one, and another order would have others.", "The spins are turned slightly, with all the electrons free to relax, and the energy is mapped on E = −Σ J e·e over pairs of unit vectors, so a positive J favours parallel spins.", "The Curie–Weiss temperature is much rougher than an ordering temperature, and can have the wrong sign where couplings compete.", "A coupling's neighbours are the number of such pairs that an atom of its first site has, on average.", "The values leave out spin–orbit coupling.", "The remaining notes are on the crystal's structure and ground state.", "Without a U, r²SCAN can turn an insulating oxide or halide with moments into a metal.", "The magnetic orders were compared without spin–orbit coupling, which is strong on Ir, and can change which is lowest.", "r²SCAN can give a metal moments that are too large, or that the real one lacks, and can choose the wrong order."], "caution": "Some of these results are doubtful; see the notes after them.", "values": {"curie_temperature_K": 133, "mean_field_temperature_K": 187, "curie_weiss_temperature_K": 187, "model_keeps_the_order": true, "magnon_bandwidth_meV": 82, "spin_wave_stiffness_meV_Å2": 215, "exchange_stiffness_pJ_per_m": 1.1, "mean_spins_with_what_they_induce_μB": {"Ir": 2.0}, "chief_couplings": [{"pair": "Ir–Ir", "distance_Å": 5.4, "neighbours": 2, "J_meV": 11.9}, {"pair": "Ir–Ir", "distance_Å": 5.79, "neighbours": 6, "J_meV": 4.0}, {"pair": "Ir–Ir", "distance_Å": 7.92, "neighbours": 6, "J_meV": 0.48}, {"pair": "Ir–Ir", "distance_Å": 7.92, "neighbours": 6, "J_meV": 0.05}]}, "structure": {"cell": {"a": 5.789, "c": 5.401}, "sites": [["Ba", "1a", 0, 0, 0], ["La", "1d", "1/3", "2/3", 0.5], ["Ir", "1f", "2/3", "1/3", 0.5], ["O", "6l", 0.3999, 0.06, 0.7007]], "relaxed_in": "r²SCAN", "starting_structure": "a calculated one from the Alexandria database"}, "ground_state": {"method": "r²SCAN", "program": "dft", "energy_above_hull_meV_per_atom": 157, "magnetic_order": "ferromagnetic"}, "notes_on_the_results": {"notes": ["An oxide or a halide without a gap is often a false metal, whose couplings can be far from the real crystal's.", "In this calculation it is a metal. The moment on O (0.14 μB) counts as induced, and not as a spin. Induced moments are by Hirshfeld's partitioning.", "All of one atom's couplings add up to: Ir +48.3 meV. The model fades them out between 12 and 24 Å, and each sum is of the faded ones, though the chief couplings are given whole.", "In the model this order is stable against every small turn, so no spiral, canting or other order lies lower.", "The magnons are from linear spin-wave theory without anisotropy. Their stiffness is the geometric mean of three principal values that run from 180 to 320 meV Å². The higher magnons would be broadened by the electrons' spin flips.", "The response is on a k-mesh of 729 points, with a smearing of 0.1 eV.", "A metal's distant couplings converge slowly. In our test on 142 metals of up to 16 atoms, by the force theorem, a k-mesh 1.5 times as fine, with the couplings faded out by 36 Å, changed the mean-field temperature by a median 1%. It changed those stiffnesses and magnon speeds that we would give as values by a median 3%, and one in ten by over 14%, and it reversed the order's stability against small turns in 9 of the metals.", "The remaining notes are on the crystal's structure and ground state.", "The Ir ions lie on a symmetry axis and, by a rough count from the net moment, may have their d level partly filled. Uniform strains that split it led to no clearly lower state, but no run started from a Jahn–Teller distortion that alternates from ion to ion. So r²SCAN could have missed a gap that needs such a distortion, or an order of the orbitals or charges."]}, "run_times": {"this_property": ["r²SCAN single point (9 atoms, 5×5×5 k-mesh, spin-polarised, light settings): 11 s on 4 vCPUs (AMD EPYC).", "r²SCAN single point with exchange couplings (9 atoms, 9×9×9 k-mesh, spin-polarised): 5.1 min on 8 vCPUs (Intel Xeon).", "UppASD, classical Heisenberg Monte Carlo temperature scan with the model's ground state and spin waves (1 spin and 196 couplings per cell, supercells of some thousands of spins): 2.3 min on 2 vCPUs (AMD EPYC).", "Together these used 46 vCPU-minutes."]}}